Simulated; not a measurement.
{"formula": "Nb4AuSiC2", "space_group": "P-6m2", "property": "plasma frequency and Fermi velocity", "method": {"name": "r²SCAN", "program": "The DFT code and BoltzTraP2 26.3.1", "known_error": "In our tests on 28 metals, its plasma frequencies missed the measured ones by 13% in the median and were mostly too high, most of all in the magnets Fe and FeSn, at 1.7 and 2.6 times the measured."}, "notes": ["BoltzTraP2 interpolated the bands from 320 irreducible k-points. The sums over the Fermi surface are at 300 K, without spin–orbit coupling. The plasma frequency is Drude's, unscreened. All electrons are taken to have one mean free path λ, which isn't calculated. Correlations that make electrons heavier are left out."], "structure": {"cell": {"a": 3.22, "c": 12.917}, "sites": [["Nb", "2g", 0, 0, 0.3536], ["Nb", "2h", "1/3", "2/3", 0.172], ["Au", "1a", 0, 0, 0], ["Si", "1d", "1/3", "2/3", 0.5], ["C", "2i", "2/3", "1/3", 0.2596]], "relaxed_in": "r²SCAN", "starting_structure": "a calculated one from the Open Quantum Materials Database"}, "values": {"plasma_frequency_eV": 3.3, "rms_fermi_velocity_1e5_m_per_s": 3.65, "resistivity_times_mean_free_path_1e-16_ohm_m2": 18.4, "lowest_plasma_frequency_eV": 2.74, "highest_plasma_frequency_eV": 3.54, "resistivity_times_mean_free_path_along_best_axis_1e-16_ohm_m2": 16.1, "resistivity_times_mean_free_path_along_worst_axis_1e-16_ohm_m2": 26.1}, "ground_state": {"method": "r²SCAN", "program": "dft", "energy_above_hull_meV_per_atom": 100, "magnetic_order": "none"}, "notes_on_the_results": {"notes": ["The plasma frequency is 3.54 eV in the ab plane and 2.74 along c, with a root mean square of 3.30. On their own k-mesh, these sums have 0.45 states per eV and atom at the Fermi level.", "The resistivity times λ is 16.1 × 10⁻¹⁶ Ω m² in the ab plane and 26.1 along c, with a harmonic mean of 18.4."]}, "run_times": {"this_property": ["r²SCAN single point with band energies, 2 runs (8 atoms, 432 k-points): 12 s (bands at 72 k-points) and 13 s (bands at 132 k-points) on 4 vCPUs (AMD EPYC).", "r²SCAN single point with band energies, 3 runs (8 atoms, 432 k-points, bands at 320 k-points): 8 to 13 s each on 16 vCPUs, summing to 33 s.", "BoltzTraP2, band interpolation and Boltzmann transport, 3 runs (8 atoms, 5 bands): from 4 s (72 irreducible k-points) to 5 s (320 irreducible k-points) on 4 vCPUs (Intel Xeon), summing to 13 s.", "Together these used 11 vCPU-minutes."]}}